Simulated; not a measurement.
{"series": "The residual resistivity of ZrN (rock salt) with defects, about 6 for each 100 of all the crystal's sites", "what_changes": "the defect", "about": "These values are gathered from the members' own records, and the series may have further members that aren't given here. A pair of members is compared in the methods that have both. The methods disagree on it if two put it in opposite orders, each by more than any stated margin, and it's otherwise too close to tell if one is within that margin. Signs are counted likewise. A percentage is null where the mean size is within the margin. Agreement between methods doesn't show that they're right.", "quantities": [{"quantity": "the residual resistivity, in µΩ·cm", "methods_and_checks": ["The Kubo–Greenwood formula on plane-wave DFT in VASP, with our own extrapolation from an added scattering rate η to none, in three random supercells of about 200 sites, with their atoms at rest after relaxations by a learned potential and then PBEsol. The cells' scatter leaves a value unsure by several per cent or more, in all the methods alike, so close members' order is unsure. We didn't calculate whether a crystal would hold so much disorder. We compared about 680 of our results with about 3 defects for each 100 sites, in PBEsol, with the dilute limit by another method and program, which they needn't match exactly. In hosts with ample carriers, about 530 defects with no spin gave a median of 0.99 times that limit, with four fifths between 0.78 and 1.22 times, and all between 0.3 and 2.5. Another 70 weak scatterers, whose limit is under 5 µΩ·cm, gave 0.8 to 2.3 times, and 34 that were run with spin 0.2 to 1.9. In semimetals and other hosts with few carriers, 46 gave 0.1 to 3.3 times. That leaves out the cases that we call unresolved and ten whose guests lay in another place, and no larger amount was compared. The functionals share these errors, so their spread is no bound on them. This method narrowly passed its lab check on crystals. r²SCAN (or PBEsol, for three with moments) was off by a factor of 1.32 on average, where our limit for passing is 1.35, against the measured residual resistivities of 21 crystals with 2 to 26% of vacancies or solutes. It gave 0.6 to 1.3 times the measured value, but 3.5 times for one nitride whose perfect crystal is unstable. It put in the right order all ten pairs that differ only in amount, and whose measured values differ by over 20%. None had interstitials or exchanged atoms, and none was of NiAl, TiN, Ru, Mo, Rh or Ir."], "members": [{"member": "Al on sites of Zr", "r²SCAN": 27.5, "PBEsol": 26.7, "LDA": 26.6}, {"member": "C on sites of N", "r²SCAN": 3.3, "PBEsol": 3.3, "LDA": 3.3}, {"member": "Cl on sites of N", "r²SCAN": 36.1, "PBEsol": 34.0, "LDA": 33.9}, {"member": "H on sites of N", "r²SCAN": 66.3, "PBEsol": 65.7, "LDA": 65.6}, {"member": "O on sites of N", "r²SCAN": 13.5, "PBEsol": 12.7, "LDA": 12.6}, {"member": "Si on sites of Zr", "r²SCAN": 70.2, "PBEsol": 67.4, "LDA": 67.2}, {"member": "vacancies on sites of N", "r²SCAN": 69.2, "PBEsol": 68.1, "LDA": 67.8}, {"member": "vacancies on sites of Zr", "r²SCAN": 64.4, "PBEsol": 63.6, "LDA": 63.4}], "agreement": {"margin": 2.0, "all methods": {"on_each_member's_sign": {"agree": 8, "disagree": 0}, "on_each_pair's_order": {"agree": 25, "disagree": 0, "too_close_to_tell": 3}}, "PBEsol against r²SCAN": {"on_each_member's_sign": {"agree": 8, "disagree": 0}, "on_each_pair's_order": {"agree": 25, "disagree": 0, "too_close_to_tell": 3}, "mean_difference": -1.13, "mean_absolute_difference_as_percent_of_the_mean_size": 2.6, "mean_absolute_difference_in_changes_between_members_as_percent_of_their_mean_size": 3.1}, "LDA against r²SCAN": {"on_each_member's_sign": {"agree": 8, "disagree": 0}, "on_each_pair's_order": {"agree": 25, "disagree": 0, "too_close_to_tell": 3}, "mean_difference": -1.26, "mean_absolute_difference_as_percent_of_the_mean_size": 2.9, "mean_absolute_difference_in_changes_between_members_as_percent_of_their_mean_size": 3.4}}}]}